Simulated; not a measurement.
{"formula": "PdSb2O6", "space_group": "P-31m", "property": "refractive index and optical absorption", "method": {"name": "r²SCAN by independent particles, moved to HSE06's gap, without excitons, local fields, phonons or spin–orbit coupling", "program": "dft", "known_error": "We have no test on magnets, and in our tests on 54 other crystals with direct gaps over 1.2 eV, it missed the refractive index measured below the gap by 3% on average."}, "notes": ["In a magnet one shift for all transitions is crude, and those within an ion's own shell, which colour many such crystals, are missing. If p, d or f levels of Sb form a band edge, spin–orbit coupling mixes them, which can brighten a weak or forbidden transition, though not one that parity forbids.", "Spin–orbit coupling, which is left out, may change the gap and this spectrum.", "The onsets share the error of HSE06's gap. In our one test on a magnet of a 4d or 5d metal HSE06's gap was about 2 eV wider than the measured one, and in 44 magnetic insulators of 3d metals it missed by 0.7 eV on average.", "The remaining notes are on the crystal's structure and ground state.", "r²SCAN can choose the wrong magnetic order, or give one to a crystal that really has none."], "caution": "The crystal's structure or ground state is in some doubt; see the notes after the results.", "values": {"refractive_index_at_long_wavelengths": 2.13, "electronic_permittivity": 4.52, "refractive_index_at_589_nm": 2.24, "refractive_index_at_589_nm_by_polarisation": {"across c": 2.24, "along c": 2.25}, "birefringence_at_long_wavelengths": 0.013, "birefringence_at_589_nm": 0.016, "abbe_number": 10, "onset_of_direct_absorption_at_1_per_μm_eV": 3.18, "onset_above_band_gap_eV": 0.05, "onset_of_direct_absorption_at_10_per_μm_eV": 3.24, "direct_absorption_at_589_nm_per_μm": 0, "efficiency_of_an_ideal_solar_cell_0.5_μm_thick_by_direct_absorption_percent": 2.9}, "structure": {"cell": {"a": 5.254, "c": 4.631}, "sites": [["Pd", "1a", 0, 0, 0], ["Sb", "2d", "1/3", "2/3", 0.5], ["O", "6k", 0.3616, 0, 0.2691]], "relaxed_in": "r²SCAN", "starting_structure": "a calculated one, made by putting other elements into a structure from the Materials Project or the Crystallography Open Database and relaxing it with the learned potential PET-OMat"}, "ground_state": {"method": "r²SCAN", "program": "dft", "energy_above_hull_meV_per_atom": 15, "magnetic_order": "antiferromagnetic"}, "notes_on_the_results": {"notes": ["Every transition is moved up by 1.26 eV, which makes the least direct gap 3.18 eV, as in HSE06. The band gap in HSE06 is 3.13 eV, and without phonons nothing is absorbed between the two.", "The transition across r²SCAN's least direct gap is weak: its Kane energy 2|p|²/m is 0.02 eV, as a mean over polarisations (0.03 across c and 0.00 along c). The first transition at that point whose mean Kane energy is 1 eV or more lies 2.43 eV higher. But absorption is strong just above that gap, so the transition across the least direct gap doesn't describe the edge.", "Up to 10 eV, the mean ε₂, smoothed, has peaks of 6.8 at 3.4 eV, 1.7 at 4.5 eV and 4.7 at 5.6 eV.", "Sunlight (AM1.5G) offers 1.2 mA/cm² above the band gap of 3.13 eV, of which a film 500 nm thick on a mirror, with no reflection at its front, absorbs 1.1. With only the radiative loss of a perfect absorber with that gap, a film's efficiency would be 2.9%.", "The remaining notes are on the crystal's structure and ground state.", "The crystal lies 15 meV per atom above another structure of this formula, one built by analogy with a form of NiSb₂O₆, in space group P4_2/mnm.", "Without a U, the gap in r²SCAN of a compound with moments on an open d shell can be several times too narrow."]}, "run_times": {"this_property": ["HSE06 single point with band energies (18 atoms, 48 k-points, bands at 5 k-points, spin-polarised): 29 s on 16 vCPUs (AMD EPYC).", "r²SCAN single point with independent-particle optics, 2 runs (18 atoms, 196 k-points, spin-polarised): 13 s (1 k-point for the optics, 36 empty bands) and 5.9 min (60 empty bands) on 16 vCPUs (AMD EPYC).", "Together these used 1.8 vCPU-hours."]}}